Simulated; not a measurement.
{"formula": "Sr5Ga2N4", "space_group": "Cmce", "property": "relaxed structure and formation energy", "method": {"name": "r²SCAN", "program": "dft", "known_error": "On compounds other than oxides and halides in our tests, it missed measured formation enthalpies by 0.06 eV per atom and volumes by 1.6% on average. Its competing phases and elements may have used any of our builds. Put on one zero, their energies agreed within 0.13 meV per atom in nine of ten, but about one magnetic run in fifty ended in another state."}, "notes": ["A learned potential took the relaxation's first steps, and DFT finished it. No distortion of lower symmetry was looked for, except any that an order of spins or orbitals brings, so the crystal may be unstable against one.", "A label such as Sr1 counts that element's sites, in the structure's order.", "The formation energy is relative to fcc Sr (ferromagnetic in r²SCAN, unlike the real metal; the moments lower that metal by about 8 meV per Sr atom), α-Ga and N₂ molecules.", "Our list of phases has no other structure of this formula, so none was compared."], "caution": "Some of these results are doubtful; see the notes after them.", "structure": {"cell": {"a": 5.243, "b": 11.61, "c": 15.263}, "sites": [["Sr", "4a", 0, 0, 0], ["Sr", "8f", 0, 0.1087, 0.3269], ["Sr", "8f", 0, 0.2265, 0.5832], ["Ga", "8f", 0, 0.0937, 0.814], ["N", "8f", 0, 0.0711, 0.159], ["N", "8f", 0, 0.1942, 0.9155]], "relaxed_in": "r²SCAN", "before_relaxation": {"source": "a guess, made by putting other elements into another crystal's structure, and relaxing or resizing it with learned potentials", "space_group": "Cmce", "cell": {"a": 5.261, "b": 11.636, "c": 15.23}, "sites": [["Sr", "4a", 0, 0, 0], ["Sr", "8f", 0, 0.1097, 0.3244], ["Sr", "8f", 0, 0.2285, 0.5855], ["Ga", "8f", 0, 0.0946, 0.8135], ["N", "8f", 0, 0.0714, 0.1582], ["N", "8f", 0, 0.1945, 0.9157]]}}, "values": {"formation_energy_eV_per_atom": -0.736, "energy_above_hull_meV_per_atom": 26, "cohesive_energy_eV_per_atom": 3.81, "band_gap_eV": 0.0, "states_at_fermi_level_per_eV_per_atom": 0.1, "unenhanced_sommerfeld_coefficient_mJ_per_K2_per_mol_of_atoms": 0.24, "density_g_per_cm3": 4.53, "volume_Å3_per_atom": 21.11, "magnetic_order": "antiferromagnetic", "kind_of_order_is_decided_in_this_method": true, "net_moment_μB_per_formula_unit": 0.0, "dimensions_of_bonding": 3, "is_polar": false, "nearest_neighbours_Å": {"Ga–N": 1.94, "Sr–N": 2.56}, "neighbours": {"Sr1": "4 N (2 at 2.56 and 2 at 2.60 Å) [SrN₄ square, angles 79 to 101°]", "Sr2": "4 N (1 at 2.60, 1 at 2.66 and 2 at 2.67 Å) [SrN₄, with angles of 93, 96, 130 and 159°]", "Sr3": "4 N (1 at 2.62, 2 at 2.65 and 1 at 2.72 Å) [SrN₄, with angles of 93, 96, 97 and 164°]", "Ga": "2 N at 1.94 and 1.96 Å (115° apart)", "N1": "1 Ga at 1.96 Å and 5 Sr at 2.56 to 2.67 Å", "N2": "1 Ga at 1.94 Å and 5 Sr at 2.60 to 2.72 Å"}, "shortest_distances_of_other_pairs_Å": {"Sr–Ga": 3.04, "Ga–Ga": 3.27, "Sr–Sr": 3.42}, "lowest_mixture_of_other_formulas": [{"formula": "Sr3GaN3", "space_group": "P6_3/m", "share_of_atoms": 0.727, "formation_energy_eV_per_atom": -0.805, "structure_is_from": "the Materials Project"}, {"formula": "Sr2N", "space_group": "R-3m", "share_of_atoms": 0.156, "formation_energy_eV_per_atom": -0.683, "structure_is_from": "the Materials Project"}, {"formula": "SrGa2", "space_group": "P6/mmm", "share_of_atoms": 0.117, "formation_energy_eV_per_atom": -0.602, "structure_is_from": "the Materials Project"}], "energy_above_that_mixture_meV_per_atom": 26}, "notes_on_the_results": {"notes": ["The hull is built from a list of measured and predicted phases of these elements, in the same method. Most of those were relaxed by a learned potential and then loosely by DFT, which in a few left the potential's cell as it was. Unlike the crystal, the competing phases and elements weren't searched for opposed orders of spins that no one atom holds, which could lower some of them.", "The states at the Fermi level are averaged over about 0.1 eV. Its bands overlap so little that this average may be what gives it most of them, so they and the Sommerfeld coefficient are only rough.", "The relaxed crystal is itself among the listed phases, one built by analogy with a form of Ca₅Ga₂N₄.", "Each spin is spread over several atoms or lies between them. The spin density's absolute value adds up to 0.85 μB per formula unit, and the moments within atomic spheres, without their signs, to 0.07. The state that counts as parallel spins has a net moment of 0.78 μB per formula unit. DFT often gives a metal weak moments that the real one lacks, so this one's may not be real.", "It has no gap, as the valence and conduction bands overlap, by at least 0.12 eV.", "Its bands, in r²SCAN, touch or overlap only slightly, and that functional can close a real gap."]}, "run_times": {"relaxation_and_ground_state": ["The learned potential PET-MAD, first guess at the structure, which DFT may not use (22 atoms): 10 s on 4 vCPUs (AMD EPYC).", "r²SCAN single point, 20 runs: from 21 s (22 atoms, 80 k-points, light settings) to 6.0 min (44 atoms, 15 k-points, spin-polarised, light settings) on 4 vCPUs, summing to 34 min.", "r²SCAN single point, 7 runs: from 13 s (22 atoms, 80 k-points, spin-polarised, light settings) to 14 min (44 atoms, 120 k-points, spin-polarised) on 16 vCPUs, summing to 23 min.", "r²SCAN relaxation, 3 runs (5 steps): from 21 s (22 atoms, 96 k-points) to 79 s (44 atoms, 48 k-points, spin-polarised) on 16 vCPUs, summing to 2.2 min.", "r²SCAN single point with band energies, 3 runs (44 atoms, 120 k-points, spin-polarised): from 3.0 min (bands at 45 k-points) to 10 min (bands at 186 k-points) on 16 vCPUs (Intel Xeon), summing to 17 min.", "Together these used 13 vCPU-hours."]}}